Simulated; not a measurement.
{"material": "Ti2SnC", "space_group": "P6_3/mmc (194)", "method": "Plane-wave PAW DFT in our DFT code, on a perfect, fully ordered crystal, which may really be disordered, or stable only at another pressure or temperature. The main method, r²SCAN, relaxed it at 0 K within its space group, and searched its primitive cell for a lower electronic or magnetic state. Its Fermi surface is in r²SCAN, PBEsol, LAK (the meta-GGA of Lebeda, Aschebrock and Kümmel), HSE06 and r²SCAN with spin–orbit coupling, all from that structure and any moments, with no further search. Spin–orbit coupling is left out unless it's named. The interpolated bands were cut into sheets at a row of energies, for a thermal mean at 295 K, and Chambers's formula was summed over the electrons' semiclassical orbits on them, without magnetic breakdown. Except in any section on phonons, the scattering isn't calculated. Every state is assumed to have either the same mean free path λ or the same relaxation time, whose size then cancels from the weak-field Hall coefficient.", "definitions": "The Hall tensor R is that of E = (R B) × J, and is negative for electrons. Its mean is a third of its trace. The Hall density is 1/|eR|, from that mean, and counts the carriers only for a single round pocket. ρλ is the resistivity times an equal path, and its mean is that of the mean conductivity. The Hall mobility is the size of the mean R over the mean resistivity, so in an anisotropic metal it mixes directions. It's left out where the anisotropy is extreme, or puts it above the mobility for every choice of axes. The ballistic conductance is per area of the named plane. x lies along a, y in the plane of a and b, and z at right angles to both.", "tests": "Our tests, as shares of a Hall tensor's largest component (or of 0.5e-10 m³/C, if that is more), for assumed scattering: in the main method, finer meshes and sheets moved about 4,000 metals' tensors at 0 K by a median 0.3%, about one in 100 by over 10%, and the worst by 56%. Our own sum over the triangles stands in for the orbits where the usual sheets failed, where ρλ differs over tenfold between directions, or where the tensors at 0 and 295 K lie very far apart. In PBEsol, VASP with BoltzTraP2 repeated 131 cells of up to 8 atoms within a median 2.5% for equal paths and 5% for equal times, though a tenth were over about 20% off, and the worst 73%. The finer settings moved the mean transverse magnetoresistance at 100 T nm by a median 0.3% of itself and up to 20%, where it's over 0.001%. HSE06's k-mesh is twice as coarse as the others', and neither it nor the phonons' meshes were tested.", "lab_check": "Our Hall coefficients missed their lab check, which was fixed beforehand for equal paths. In 15 nonmagnetic compounds at room temperature, two of them silicides and none an aluminide, the main method's differed from the measured ones by a median 59%, with one sign wrong, and 5 of 14 elements' signs were wrong too. For equal times the compounds' differed by 57%, with no sign wrong. With the phonons' own scattering they differed by 39%, with no sign wrong, in the 14 that gave a value. Most of the measurements are of films or were read off figures, and three doubtful ones were left out. Other studies of three of our worst misses, which we looked for only afterwards, differ from those used by up to tenfold and lie nearer to ours, so these figures may overstate our errors up to twofold.", "series": ["Crystals in P6_3/mmc with 2 C, 2 Sn and 4 X in the primitive cell: Hall coefficients", "Crystals in P6_3/mmc with 2 C, 4 Ti and 2 X in the primitive cell: Hall coefficients"], "doubts": ["Some of these results are doubtful; see the notes after them."], "with_the_phonons'_scattering": {"method": "The linearised Boltzmann equation was solved at 295 K, at each functional's own 0 K lattice and without spin–orbit coupling, with harmonic phonons and their couplings from density-functional perturbation theory. It leaves out thermal expansion, anharmonicity, defects and all other scattering. The mean free path is ρλ over the resistivity, averaged over three axes.", "by_method": {"r²SCAN": {"Hall_coefficient_1e-10_m3_C": {"field along a": -2.75, "field along c": -1.07, "mean": -2.19}, "resistivity_uohm_cm": {"along a": 11.0, "along c": 27.3, "mean": 13.7}, "mean_free_path_nm": 9.63, "Hall_mobility_cm2_V_s": 16.0, "cell_lengths_A": [3.165, 3.165, 13.729]}}, "the_resistivity's_lab_check": "This method missed its lab check. At room temperature the main method differed from the measured phonon-limited resistivities of 10 compounds by a factor of 1.6 on average (7 too low). Studies of one compound can differ by 70%. It differed from 16 less certain values, most of which include defects' resistance, by a factor of 1.9 on average (15 too low)."}, "Hall_coefficient_at_295_K_for_assumed_scattering_1e-10_m3_C": {"r²SCAN": {"equal_mean_free_paths": {"field along a": -1.71, "field along c": -1.11, "mean": -1.51}, "equal_relaxation_times": {"field along a": -4.01, "field along c": -1.26, "mean": -3.09}}, "PBEsol": {"equal_mean_free_paths": {"field along a": -1.9, "field along c": -1.19, "mean": -1.66}, "equal_relaxation_times": {"field along a": -4.18, "field along c": -1.47, "mean": -3.28}}, "LAK": {"equal_mean_free_paths": {"field along a": -1.5, "field along c": -1.07, "mean": -1.36}, "equal_relaxation_times": {"field along a": -3.79, "field along c": -1.15, "mean": -2.91}}, "HSE06": {"equal_mean_free_paths": {"field along a": -1.61, "field along c": -1.08, "mean": -1.43}, "equal_relaxation_times": {"field along a": -3.6, "field along c": -1.11, "mean": -2.77}}, "r²SCAN with spin–orbit coupling": {"equal_mean_free_paths": {"field along a": -1.72, "field along c": -1.13, "mean": -1.52}, "equal_relaxation_times": {"field along a": -3.78, "field along c": -1.26, "mean": -2.94}}}, "its_mean_for_equal_paths": {"sign": "All 5 methods with a value have it negative, though they share that assumption.", "range_across_methods_1e-10_m3_C": 0.3, "as_percent_of_their_mean_size": 20.0}, "from_that_mean": {"r²SCAN": {"sign": "as of electrons", "Hall_density_1e22_per_cm3": 4.14, "Hall_density_per_atom": 0.616, "Hall_mobility_for_each_nm_of_path_cm2_V_s": 1.15}, "PBEsol": {"sign": "as of electrons", "Hall_density_1e22_per_cm3": 3.75, "Hall_density_per_atom": 0.558, "Hall_mobility_for_each_nm_of_path_cm2_V_s": 1.25}, "LAK": {"sign": "as of electrons", "Hall_density_1e22_per_cm3": 4.59, "Hall_density_per_atom": 0.683, "Hall_mobility_for_each_nm_of_path_cm2_V_s": 1.05}, "HSE06": {"sign": "as of electrons", "Hall_density_1e22_per_cm3": 4.36, "Hall_density_per_atom": 0.648, "Hall_mobility_for_each_nm_of_path_cm2_V_s": 1.09}, "r²SCAN with spin–orbit coupling": {"sign": "as of electrons", "Hall_density_1e22_per_cm3": 4.09, "Hall_density_per_atom": 0.609, "Hall_mobility_for_each_nm_of_path_cm2_V_s": 1.16}}, "by_band_in_r²SCAN_for_equal_paths": {"about": "The bands near the Fermi level, upwards in energy, but for those with next to no part. Two that a screw axis sticks together on a face of the zone count as one.", "bands": [{"percent_of_the_conductivity": 13.3, "part_of_the_mean_Hall_coefficient_1e-10_m3_C": 0.315}, {"percent_of_the_conductivity": 24.4, "part_of_the_mean_Hall_coefficient_1e-10_m3_C": 0.5}, {"percent_of_the_conductivity": 62.3, "part_of_the_mean_Hall_coefficient_1e-10_m3_C": -2.32}]}, "magnetoresistance": {"about": "The rise of the resistivity in a field, in % and to no finer than 0.001, for equal paths. It depends only on the field times the path. A mean is over fields and currents along x, y and z. These values have no lab check.", "transverse_mean": {"r²SCAN": {"100 T nm": 0.54, "1000 T nm": 22.0}, "PBEsol": {"100 T nm": 0.54, "1000 T nm": 22.0}, "LAK": {"100 T nm": 0.53, "1000 T nm": 22.0}, "HSE06": {"100 T nm": 0.52, "1000 T nm": 21.0}, "r²SCAN with spin–orbit coupling": {"100 T nm": 1.6, "1000 T nm": 41.0}}, "longitudinal_mean": {"r²SCAN": {"100 T nm": 0.25, "1000 T nm": 6.5}, "PBEsol": {"100 T nm": 0.25, "1000 T nm": 6.5}, "LAK": {"100 T nm": 0.24, "1000 T nm": 6.4}, "HSE06": {"100 T nm": 0.24, "1000 T nm": 6.3}, "r²SCAN with spin–orbit coupling": {"100 T nm": 0.23, "1000 T nm": 5.4}}, "in_r²SCAN_at_100_T_nm": {"field along x": {"current along x": 0.17, "current along y": 0.23, "current along z": 0.69}, "field along y": {"current along x": 0.23, "current along y": 0.17, "current along z": 0.69}, "field along z": {"current along x": 0.68, "current along y": 0.68, "current along z": 0.41}}}, "Fermi_surface": {"r²SCAN": {"rho_lambda_1e-16_ohm_m2": {"along a": 10.4, "along c": 26.9, "mean": 13.1}, "mean_speed_1e5_m_s": 5.73, "ballistic_conductance_1e15_S_m2": {"(0001)": 0.322, "(10-10)": 0.639, "(11-20)": 0.641, "(10-11)": 0.642}}, "PBEsol": {"rho_lambda_1e-16_ohm_m2": {"along a": 10.7, "along c": 26.6, "mean": 13.3}, "mean_speed_1e5_m_s": 5.36, "ballistic_conductance_1e15_S_m2": {"(0001)": 0.326, "(10-10)": 0.627, "(11-20)": 0.628, "(10-11)": 0.63}}, "LAK": {"rho_lambda_1e-16_ohm_m2": {"along a": 10.3, "along c": 26.8, "mean": 13.0}, "mean_speed_1e5_m_s": 6.0, "ballistic_conductance_1e15_S_m2": {"(0001)": 0.325, "(10-10)": 0.646, "(11-20)": 0.648, "(10-11)": 0.649}}, "HSE06": {"rho_lambda_1e-16_ohm_m2": {"along a": 10.4, "along c": 27.5, "mean": 13.1}, "mean_speed_1e5_m_s": 6.92, "ballistic_conductance_1e15_S_m2": {"(0001)": 0.315, "(10-10)": 0.641, "(11-20)": 0.642, "(10-11)": 0.644}}, "r²SCAN with spin–orbit coupling": {"rho_lambda_1e-16_ohm_m2": {"along a": 10.4, "along c": 28.3, "mean": 13.2}, "mean_speed_1e5_m_s": 5.68, "ballistic_conductance_1e15_S_m2": {"(0001)": 0.306, "(10-10)": 0.638, "(11-20)": 0.639, "(10-11)": 0.64}}}, "at_0_K": {"Hall_coefficient_1e-10_m3_C": {"r²SCAN": {"equal_mean_free_paths": {"field along a": -1.7, "field along c": -1.1, "mean": -1.5}, "equal_relaxation_times": {"field along a": -3.99, "field along c": -1.26, "mean": -3.08}}}, "largest_change_of_a_component_with_finer_meshes_and_sheets_in_r²SCAN": {"equal_mean_free_paths": {"1e-10_m3_C": 0.001, "percent_of_the_largest_component": 0.0}, "equal_relaxation_times": {"1e-10_m3_C": 0.002, "percent_of_the_largest_component": 0.0}}}, "copper_calculated_likewise": {"Hall_coefficient_at_295_K_1e-10_m3_C": {"with_the_phonons'_scattering": {"r²SCAN": -0.399, "PBEsol": -0.389, "RPBE": -0.477}, "equal_mean_free_paths": {"r²SCAN": -0.357, "PBEsol": -0.358, "LAK": -0.35, "HSE06": -0.375}, "equal_relaxation_times": {"r²SCAN": -0.452, "PBEsol": -0.453, "LAK": -0.444, "HSE06": -0.472}}, "transverse_magnetoresistance_at_100_T_nm_percent": {"r²SCAN": 0.027, "PBEsol": 0.027, "LAK": 0.027, "HSE06": 0.028}}, "structure_in_r²SCAN": {"conventional_cell": {"lengths_A": [3.1647, 3.1647, 13.7292], "angles_deg": [90.0, 90.0, 120.0]}, "primitive_vectors_A": [[3.1647, 0.0, 0.0], [-1.5824, 2.7407, 0.0], [0.0, 0.0, 13.7292]], "fractional_sites": [["Ti", 0.3333, 0.6667, 0.5809], ["Ti", 0.6667, 0.3333, 0.0809], ["Ti", 0.6667, 0.3333, 0.4191], ["Ti", 0.3333, 0.6667, 0.9191], ["Sn", 0.3333, 0.6667, 0.25], ["Sn", 0.6667, 0.3333, 0.75], ["C", 0.0, 0.0, 0.0], ["C", 0.0, 0.0, 0.5]]}, "notes_on_the_results": {"doubts": ["In r²SCAN its ρλ differs 2.6-fold between directions, so a polycrystal's Hall coefficient can lie far from this mean."]}, "run_times": ["r²SCAN relaxation of the crystal, with a search for lower electronic states, in our DFT code (8 atoms): 43 s on 32 vCPUs (AMD EPYC).", "r²SCAN Fermi sheets at 295 K, with their orbits in a magnetic field, in our DFT code (8 atoms): 295 s on 16 vCPUs (Intel Xeon).", "r²SCAN Fermi sheets at 0 K, with their orbits in a magnetic field, in our DFT code, 2 runs (8 atoms): 16 to 40 s each on 16 vCPUs (Intel Xeon).", "PBEsol Fermi sheets at 295 K, with their orbits in a magnetic field, in our DFT code (8 atoms): 105 s on 16 vCPUs (Intel Xeon).", "LAK Fermi sheets at 295 K, with their orbits in a magnetic field, in our DFT code (8 atoms): 41 s on 16 vCPUs (AMD EPYC 9R45).", "HSE06 Fermi sheets at 295 K, with their orbits in a magnetic field, in our DFT code (8 atoms): 132 s on 16 vCPUs (Intel Xeon).", "r²SCAN with spin–orbit coupling Fermi sheets at 295 K, with their orbits in a magnetic field, in our DFT code (8 atoms): 221 s on 16 vCPUs (Intel Xeon).", "r²SCAN phonons and their Hall coefficient, in our DFT code (8 atoms): 2,859 s on 32 vCPUs (AMD EPYC)."]}